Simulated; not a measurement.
{"formula": "SrBe3O4", "space_group": "P-62c", "property": "dielectric response", "method": {"name": "r²SCAN perturbation theory, at 0 K", "program": "dft", "known_error": "In our tests against measurements, in r²SCAN, electronic permittivities of main-group and closed-shell compounds were typically 4% too high (65 crystals), and static ones under 20 were 4% off (85, mostly measured at room temperature)."}, "notes": ["The indices and the reflectance, at normal incidence, hold well below the gap and above the vibrations, and the polarisability is by Clausius and Mossotti's relation. A single permittivity is a mean over directions, and the single index and the reflectance follow from the mean electronic permittivity. The principal indices are listed lowest first, and the birefringence is their spread.", "Tensors have x along a and y in the plane of a and b, and a Born tensor is that of the atom at its site's listed position, with a row for each direction of the field. An element's sites are numbered in the structure's order.", "The listed frequencies are harmonic, at Γ and transverse, with each degenerate set given once. Stability away from Γ wasn't calculated.", "The static permittivity is for a cell that keeps its shape, so it leaves out any part from a piezoelectric strain.", "The remaining notes are on the crystal's structure and ground state.", "The gap in r²SCAN is typically 20 to 30% too narrow, by our tests."], "values": {"static_permittivity": 8.3, "electronic_permittivity": 2.98, "ionic_permittivity": 5.32, "refractive_index": 1.73, "principal_refractive_indices": [1.721, 1.721, 1.736], "birefringence": 0.015, "reflectance_below_the_gap": 0.071, "electronic_polarisability_Å3_per_formula_unit": 7.71, "static_permittivity_tensor": [[8.02, 0, 0], [0, 8.02, 0], [0, 0, 8.84]], "electronic_permittivity_tensor": [[2.96, 0, 0], [0, 2.96, 0], [0, 0, 3.01]], "born_charges_e": [{"site": "Sr", "mean": 2.45, "tensor": [[2.28, -0.01, 0], [0.01, 2.28, 0], [0, 0, 2.78]]}, {"site": "Be1", "mean": 1.58, "tensor": [[2.01, 0, 0], [0, 2.01, 0], [0, 0, 0.72]]}, {"site": "Be2", "mean": 1.77, "tensor": [[1.71, -0.02, 0], [0.02, 1.71, 0], [0, 0, 1.88]]}, {"site": "O1", "mean": -1.98, "tensor": [[-1.71, -0.01, 0], [0.01, -1.71, 0], [0, 0, -2.52]]}, {"site": "O2", "mean": -1.86, "tensor": [[-1.98, 0, 0], [0, -2.02, -0.13], [0, -0.14, -1.59]]}], "infrared_active_frequencies_cm-1": [98, 143, 171, 201, 298, 405, 491, 562, 619, 691, 704, 721, 843, 1004], "permittivity_that_each_adds": [0.02, 0.05, 1.87, 1.43, 0.04, 0.17, 0.0, 0.05, 0.01, 0.45, 0.16, 0.51, 0.29, 0.27], "other_optical_frequencies_cm-1": [135, 184, 311, 336, 514, 570, 612, 615, 691, 722, 723, 732, 820, 902, 963, 1004], "highest_polar_longitudinal_frequency_cm-1": 1109}, "structure": {"cell": {"a": 4.587, "c": 8.917}, "sites": [["Sr", "2c", "1/3", "2/3", 0.25], ["Be", "2a", 0, 0, 0], ["Be", "4f", "1/3", "2/3", 0.5711], ["O", "2d", "2/3", "1/3", 0.25], ["O", "6g", 0.3344, 0, 0]], "relaxed_in": "r²SCAN", "starting_structure": "a measured one from the Crystallography Open Database"}, "ground_state": {"method": "r²SCAN", "program": "dft", "energy_above_hull_meV_per_atom": 0, "magnetic_order": "none"}, "notes_on_the_results": {"notes": ["Of the 5.32 that the ions add to the mean permittivity, 1.87 comes from the vibration at 171 cm⁻¹ (kinetic energy 48% Sr, 41% O and 11% Be), 1.43 from that at 201 cm⁻¹ (50% Sr and 41% O) and 0.51 from that at 721 cm⁻¹ (86% Be and 14% O). The polar vibrations' mean frequency, weighted by what each adds and taken over inverse squares, is 225 cm⁻¹.", "The lowest optical vibration's kinetic energy is 73% Sr and 26% O, and the highest one's 76% Be and 24% O."]}, "run_times": {"this_property": ["r²SCAN DFPT Γ-point phonons, permittivity and Born charges with their ground state (16 atoms, 75 k-points, further k-points of its own for the field's response): 21 s on 16 vCPUs (AMD EPYC)."]}}